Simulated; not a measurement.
{"formula": "AgAlTe2", "space_group": "I-42d", "property": "thermal expansion", "method": {"name": "the quasi-harmonic approximation to first order (Grüneisen's relation), by finite displacements in r²SCAN+rVV10", "program": "The DFT code for the forces and stresses, with our own scripts for the phonons and their sums", "known_error": "In our test of r²SCAN on 31 insulators without moments, mostly simple and all bonded in three dimensions, the mean coefficient near 300 K was typically 9% from the measured one, and nine in ten were within 20%, while the seven whose axes were compared, all uniaxial, were typically 1 × 10⁻⁶/K off along an axis and 4 at worst, which a crystal that expands more may exceed."}, "notes": ["The phonons are frozen waves at 3 special wavevectors, in supercells of up to 32 atoms, with the crystal pulled and pushed by up to 0.8%.", "The modes and the stiffness are kept as at 0 K, so above 300 K a real crystal's coefficient usually rises further than these do.", "The full quasi-harmonic approximation, which lets the crystal soften as it swells and here, as a simplification, takes each frequency as a straight line in the strain, tends to overshoot in insulators.", "The listed modes are at the volume of 0 K, and their Grüneisen parameters are for pressure from all sides. A single mode's is less sure than a group's, above all at a low frequency.", "Left out are defects, melting and other changes of phase, and any anharmonicity beyond the modes' shift with strain.", "A mean coefficient is over the directions, and at one temperature unless a range is named. The bulk moduli are Reuss's bound. Those at 0 and 300 K are the static lattice's at those temperatures' volumes, so they have only the softening that comes from swelling. The modes are grouped by frequency, and their Grüneisen parameters are weighted by heat capacity. Those, the thermal pressures and any compliances are at the volume of 0 K with zero-point motion, and the mean coefficient is the thermal pressure over three times the modulus there.", "Wavevectors q are in the reciprocal axes of the conventional cell.", "The values leave out spin–orbit coupling.", "The remaining notes are on the crystal's structure and ground state.", "r²SCAN+rVV10 puts Cu's and Ag's filled d levels too high, so such a compound's gap is typically 0.6 to 1.1 eV too narrow, and can close.", "With spin–orbit coupling a gap in r²SCAN+rVV10 is usually too narrow, so it needn't be nearer the real one than the gap without."], "values": {"mean_linear_expansion_at_300_K_1e-6_per_K": 6.6, "expansion_by_axis_at_300_K_1e-6_per_K": {"a": 10.9, "b": 10.9, "c": -1.9}, "thermal_pressure_by_axis_at_300_K_MPa_per_K": {"a": 1.1, "b": 1.1, "c": 0.82}, "compliances_at_0_K_per_TPa": {"S11 + S12": 21.8, "S13": -15.3, "S33": 38.0}, "mean_linear_expansion_by_temperature_1e-6_per_K": {"100 K": 3.5, "200 K": 5.9, "300 K": 6.6, "400 K": 6.9, "500 K": 7.1, "700 K": 7.2, "1000 K": 7.3, "1300 K": 7.3}, "mean_linear_expansion_from_300_to_1000_K_1e-6_per_K": 7.1, "fully_quasi_harmonic_expansion_at_300_K_1e-6_per_K": 7.0, "mean_gruneisen_parameter_at_300_K": 0.76, "mean_frequency_by_third_of_the_modes_cm-1": {"lowest": 46, "middle": 119, "highest": 267}, "gruneisen_parameter_by_third_of_the_modes": {"lowest": -0.9, "middle": 1.9, "highest": 1.4}, "part_of_mean_expansion_by_third_of_the_modes_1e-6_per_K": {"lowest": -2.7, "middle": 5.6, "highest": 3.8}, "thermal_pressure_at_300_K_MPa_per_K": 0.98, "zero_point_swelling_percent_of_volume": 0.37, "volume_at_300_K_Å3_per_atom": 30.45, "density_at_300_K_g_per_cm3": 5.32, "static_bulk_modulus_GPa": 50, "bulk_modulus_at_0_K_GPa": 49, "bulk_modulus_at_300_K_GPa": 48, "heat_capacity_at_constant_pressure_at_300_K_J_per_K_mol_atoms": 23.7, "specific_heat_at_300_K_J_per_g_K": 0.243, "calculated_wavevectors": [{"at": "q = (0, 0, 1/2)", "percent_of_zone": 25.0, "modes_as_cm-1_and_gruneisen_parameter": [[24, -2.2], [24, -2.2], [33, -2.2], [33, -2.2], [39, 0.6], [51, -0.3], [61, -0.1], [70, -0.6], [70, -0.6], [119, 2.3], [119, 2.3], [120, 1.4], [127, 1.8], [131, 1.9], [134, 2.5], [134, 2.5], [136, 1.6], [147, 1.4], [288, 1.59], [288, 1.59], [313, 1.22], [315, 1.15], [324, 1.09], [324, 1.09]]}, {"at": "q = (1/2, 0, 0)", "percent_of_zone": 50.0, "modes_as_cm-1_and_gruneisen_parameter": [[31, -1.6], [34, -1.7], [35, -1.1], [44, -0.7], [56, 0.3], [61, 0.0], [62, -0.6], [74, 0.0], [85, 1.8], [100, 1.6], [112, 1.2], [116, 2.3], [119, 2.3], [132, 1.9], [138, 2.1], [139, 2.2], [140, 1.8], [147, 1.6], [286, 1.5], [289, 1.6], [305, 1.25], [312, 1.21], [313, 1.23], [334, 1.05]]}, {"at": "q = (1/2, 1/2, 1/2)", "percent_of_zone": 25.0, "modes_as_cm-1_and_gruneisen_parameter": [[30, -2.0], [30, -2.0], [37, -1.1], [37, -1.1], [45, -0.5], [45, -0.5], [64, -0.4], [64, -0.4], [104, 1.7], [104, 1.7], [117, 1.3], [117, 1.3], [130, 2.4], [130, 2.4], [131, 2.3], [131, 2.3], [146, 1.6], [146, 1.6], [292, 1.49], [292, 1.49], [312, 1.26], [312, 1.26], [322, 1.11], [322, 1.11]]}]}, "measured": ["Measured: volume 29.31 Å³/atom (diffraction)."], "structure": {"cell": {"a": 6.344, "c": 12.019}, "sites": [["Ag", "4a", 0, 0, 0], ["Al", "4b", 0, 0, 0.5], ["Te", "8d", 0.2706, 0.25, 0.125]], "relaxed_in": "r²SCAN+rVV10", "starting_structure": "a measured one from the Crystallography Open Database"}, "ground_state": {"method": "r²SCAN+rVV10", "program": "dft", "energy_above_hull_meV_per_atom": 0, "magnetic_order": "none"}, "notes_on_the_results": {"notes": ["As a check, a set that samples the zone more coarsely (2 special wavevectors, in supercells of up to 16 atoms) gives a mean coefficient of 6.6 × 10⁻⁶/K and a mean Grüneisen parameter of 0.75, both at 300 K. Along an axis the two sets' coefficients differ by up to 0.5 × 10⁻⁶/K. Both sets were chosen by the learned potentials PET-OMAD and PET-MAD, which give 5.9 and 4.8 × 10⁻⁶/K for the mean coefficient at 300 K, on structures that the potentials relaxed and DFT didn't.", "In the coarser set of wavevectors, the Grüneisen parameters of the groups of modes differ by up to 0.03, and their mean frequencies by up to 1%.", "Modes with a negative Grüneisen parameter, which stiffen as the crystal swells, take 2.8 × 10⁻⁶/K from the mean coefficient, which is 30% of what the rest adds. In the coarser set that share is 30%. They lie at 36 cm⁻¹ on average, with 50% of their kinetic energy on Te.", "In DFT the crystal has no imaginary mode at the wavevectors that were calculated for these numbers, near the volume that zero-point motion gives it. It is stable throughout the zone in the learned potentials PET-OMAD, PET-MAD and PET-OMat, on structures that the potentials relaxed and DFT didn't.", "A separate calculation of its harmonic spectrum, by frozen waves, found no imaginary mode at its own wavevectors."]}, "run_times": {"this_property": ["The learned potential PET-OMAD, relaxation, and quasi-harmonic phonons in supercells (8-atom unit cell): 98 s on 4 vCPUs (AMD EPYC).", "The learned potential PET-MAD, relaxation, and quasi-harmonic phonons in supercells (8-atom unit cell): 2.4 min on 4 vCPUs (AMD EPYC).", "The learned potential PET-OMat, relaxation, and quasi-harmonic phonons in supercells (8-atom unit cell): 78 s on 4 vCPUs (Intel Xeon).", "r²SCAN+rVV10 single point, 12 runs (8 atoms, 5×5×5 k-mesh): 12 to 17 s each on 4 vCPUs (AMD EPYC), summing to 2.7 min.", "r²SCAN+rVV10 single point, 132 runs: from 12 s (16 atoms, 60 k-points) to 58 s (32 atoms, 36 k-points) on 16 vCPUs (AMD EPYC), summing to 53 min.", "Together these used 15 vCPU-hours."]}}